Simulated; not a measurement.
{"film": "amorphous In–Zn oxide (In:Zn = 1:2)", "defect": "a proton", "series": "Protons in whole cells of amorphous In–Ga–Zn oxides, from film to film", "method": "Plane-wave PAW DFT in our DFT code, at the one k-point (¼, ¼, ¼) and at the film's own fixed lattice. r²SCAN found the structures, with the middle of a smooth cutoff at 330 eV in the searches and then at 540 eV. HSE06, DD-PBE0 and HISS are single points at those structures, at 510 eV. DD-PBE0 has 1/ε∞ = 0.249 of exact exchange, by the film's calculated ε∞, and HISS is a double range-separated hybrid. An even number of electrons was relaxed without spin, and then tested for a lower magnetic state in r²SCAN, but not in the hybrids. \"HSE06, relaxed\" has each structure converged again in HSE06. The search alone was at the k-point (½, ½, ½). A site is named by the metals about its O in the perfect film. The proton was relaxed from three starts on every O, and from more on the lower ones, with no anneal of the film. The hydride was relaxed in holes throughout the cell, and again about the lowest. A minimum or a hop wasn't kept if its atoms that move over 0.5 Å are 20 or more, and form a chain across the cell, and so join their own images. A glass can relax for good when it's disturbed. So at low or limiting minima the defect was undone and the film relaxed, and any gain of over 0.05 eV was added back there, and at each minimum that is nearer to that film than to the first. That test can miss a gain, so a low site may still owe some of its depth to one. It can also find a gain that a form hadn't taken, which puts that form too high. H⁻ was also searched at a few single sites of the same cell, at (¼, ¼, ¼) and with its hops. The lowest of those forms count too where, after tests for a chain and for a gain, they lie clearly under the others in r²SCAN or in a hybrid's single point. At −1, H was also searched throughout the cell as a hydroxyl beside two electrons that metals trap, mostly by drawing two metals together as the O between them made way. That search was at (¼, ¼, ¼), and passed over any form whose undoing left the glass itself lower. Each such form has its own correction for images. It had no hops, so how fast it arises is unknown. Hops between those minima were then tried in rounds, the likeliest to carry the flow first, by nudged elastic bands or from guessed saddles, and each saddle was converged and relaxed down both sides. It gets the lesser of their gains, and lies no lower than either. A converged elastic band also joins its own ends, at its top, and a low one that failed to was run longer, with twice the images. A band can step over a narrow saddle or a gain, or pass through a minimum or a hop that spans the cell, and so may join its ends too low. The search paired only minima whose O lie within 3.5 Å in the perfect film, and tried at most two hops between two O. But the film can shift two O together, so a last stage also allowed pairs whose O lie further apart, and any hop that was guessed to be low. It tried those that were likely to lower the way across, in up to six rounds. The long-range barrier is the top of the lowest way that was found from a site to its own periodic image, over the cell's lowest site, without the zero-point energy. The diffusivity D is that of one defect in equilibrium on the whole periodic network, as the mean of three axes. The search aims at the lowest way in any direction, so D is often that of one channel, which repeats from cell to cell. Rates are from harmonic transition-state theory with quantum modes and no thermal expansion, times Skodje and Truhlar's tunnelling factor for a parabolic barrier. A prefactor is one saddle's rate divided by exp(−barrier/kT), so it includes the zero-point energy, which the barrier leaves out. Every method's rate has r²SCAN's prefactor, in which any other mode within 15 cm⁻¹ of zero counts as 15. The modes are the whole cell's, at the search's settings. A site's share of the time includes its vibrations' free energy, and a rate from the lowest site counts only for that site's share. Only the sites and saddles that matter most were converged at 540 eV, and have their own hybrids and modes. The rest keep the search's energies, moved as those moved on average, though a hybrid can reorder them by a few tenths of an eV. A linear fit of ours, of the hybrids' energies to interatomic distances, then picked any further minima of charge +1 that a hybrid might put under the lowest, and up to three of those were converged too. One was passed over if it lay in another relaxed film, or if its own or a neighbour's undoing showed a gain in r²SCAN, or by that fit one of over half its depth in a hybrid. No value is the fit's. It also picked saddles to converge, where their assumed heights made a hybrid's way across seem too low or too high. A step's free energy is never taken as lower than that of either end. Where unconverged minima more than halved D in that way, the weightiest were converged too. A missed hop would make D too low, and a missed deeper site too high. A real film also has rarer and deeper sites than one cell, and other defects that trap, so fewer defects should move more slowly there. A formation energy has the Fermi level at the same method's conduction edge, with the atoms at rest, counts O from ½O₂ and H from ½H₂, and has Kumagai and Oba's correction for a charge's images, as the mean over the cell's converged structures at that charge. The level is the Fermi level at which the lowest forms that were found at the two charges tie, wherever they lie in the cell. It's counted from that edge, so one in the gap is negative. D at the edge is for the Fermi level at the conduction edge, if the proton freely becomes the cell's lowest hydride or, where that was searched, its lowest hydroxyl beside two trapped electrons, which are assumed not to move. It counts H's own three modes in each. A hydride can in fact hop, which may raise it by several decades where the (+1/−1) level is in the gap, while a lower form at −1 would lower it. In, Ga and Zn count as bonded to O within 2.65, 2.35 and 2.5 Å, and to H within 2.45, 2.2 and 2.25. A bond to O is broken or made if it passes that by 0.15 Å on both sides. Each quantity is over those cells that have it. Without the gains that were added back, r²SCAN's mean barrier in the search would be 1.28 eV and not 1.23.", "film's_making": "The film is modelled by 7 cubic, periodic and stoichiometric cells of 156 atoms, with no surface and no hydrogen of their own. A learned potential cooled each from a melt, at 10 K/ps from 1,900 to 700 K, at no pressure. 1 more of this film's cells was dropped for beginning to crystallise. r²SCAN relaxed the cells to zero pressure, though a cube keeps a shear stress of about 1 GPa, and aged them: it put a vacancy (neutral, and +2) or a proton at each O, or a hydride beside each metal atom, relaxed, undid that and relaxed again, and kept any form that was over 0.04 eV lower with no O–O or metal–metal bond. A wider search can still find lower ones. A sputtered or ALD film isn't made so, and its structure may differ.", "known_errors": {"sites": "In six cells of different compositions, r²SCAN's search for the proton went on with more starts at every O and about 70% more hops, which lowered the lowest site in one, by 0.06 eV. An anneal by a learned potential, of 32 ps at up to 900 K, then led to a deeper site in two, by 0.12 and 0.18 eV (9 and 15% of the long-range barrier), or in all six, by up to 0.5, if changes that span the cell count. None of those cells was of lowered density. Some of a site's depth in a hybrid may be a gain of the film's that r²SCAN lacks. The remaining tests were of defects at single sites in such films. Forms in five compositions were relaxed again in cells eight times as large, in r²SCAN at the lower cutoff and with no new search. Some bare vacancies then gave their electrons to the band, and fell by 0.4 to 1.5 eV (30% of r²SCAN's gap or more), so the small cell can hold forms that a film wouldn't. They were all three neutral ones whose filled level lay within 0.3 eV of the conduction edge, three of 13 from there to 0.7, and seven of nine at +1 within 0.6, but none of 13 deeper forms. With electrons kept at the defect, 39 levels moved by 0.05 eV (root mean square; 4% of that gap), and 81 formation energies by 0.06, but 20 others, in which more than five atoms move over 0.5 Å, by 0.18 (15%). At the same structures, 16 r²SCAN levels differed in VASP by 0.04 eV, and 40 formation energies by 0.07 (root mean squares; 3 and 5% of the gap). From each method's conduction edge, 29 levels lay on average 0.57 eV higher in r²SCAN than in the RPA with G₀W₀'s edge, and 0.40 higher in HSE06 (19 and 14% of G₀W₀'s gap). DD-PBE0's and HISS's differed from the RPA's by 2 and 5% of it (root mean squares), though their gaps are 17% wider. Those tests were made before the hydroxyl was searched at −1. With about twice the starts its energy stayed within 0.05 eV at 17 of 24 sites, fell at six, by up to 0.3 eV (about 25% of r²SCAN's gap), and rose at one, by 0.4. A site then also starts from the whole cell's other minima, which lowered about one in eight, by a median of 0.3 eV and up to 1.2. Others may be missed by as much. In cells eight times as large, 20 forms with two electrons trapped beside one H were relaxed again too. Five of the nine whose filled level lay over r²SCAN's conduction edge or within 0.3 eV of it gave them to the band, but none of 11 deeper ones. With their electrons kept, their levels moved by 0.05 eV (root mean square; 3% of r²SCAN's gap). With the hydroxyl, 13 r²SCAN levels differed in VASP by 0.02 eV (2% of the gap), and 11 lay on average 0.57 eV over the RPA's, HSE06's 0.36 over, DD-PBE0's 0.04 under and HISS's 0.06 over (19, 12, 1 and 2% of G₀W₀'s gap). The correction for images puts its whole charge at the H, which by a model of two point charges lowers its level by about 0.02 eV.", "diffusion": "In six cells of different compositions, r²SCAN's search went on with more starts at every O and about 70% more hops, but within its limits on which minima it pairs. That moved the barrier by at most 0.04 eV (3%), and D at 300 °C by at most 0.4 of a decade. An anneal by a learned potential, of 32 ps at up to 900 K, then led to a deeper site in two, by 0.12 and 0.18 eV (9 and 15% of the barrier, and about a decade in D), or in all six, by up to 0.5, if changes that span the cell count. In 14 cells the lowest site and the two weightiest saddles were converged again in a cell eight times as large, in r²SCAN at the lower cutoff and with no new search. The heights of 27 saddles moved by 0.12 eV (root mean square; 9% of the mean barrier), and by up to 0.3, while 1 didn't converge. None of those cells was of lowered density. Some of a site's depth in a hybrid may be a gain of the film's that r²SCAN lacks. The remaining tests were of single hops in such films. At the full cutoff and with opposite finite differences, 12 hops' r²SCAN prefactors moved by 0.08 of a decade (root mean square; 20%), but the harmonic approximation itself wasn't tested. At the same structures, 31 r²SCAN barriers differed in VASP by 0.05 eV (root mean square; 6%). Against the RPA at the same structures, 36 barriers of defects with H were on average 12% lower in r²SCAN, and 7 to 8% in HSE06 and DD-PBE0, while HISS's scattered by 12%. For 24 of bare vacancies, the root mean square difference was 5% in HSE06 and DD-PBE0, 10% in r²SCAN and 14% in HISS."}, "lab_check": {"sites": "We found no measured thermodynamic level or formation energy of this defect in an amorphous film, so those and their trends with composition are unchecked. r²SCAN and HSE06 make H a shallow donor in crystalline ZnO, In₂O₃ and β-Ga₂O₃, as H or muonium is observed to be, while DD-PBE0 and HISS put its (+1/−1) level 0.3 eV under β-Ga₂O₃'s conduction edge. In dense amorphous InGaZnO₄ each method makes the lowest H⁺ stabler than the lowest H⁻ up to the conduction edge, in all eight cells, and in HSE06 no neutral atom was stable at any of 58 sites, as measured carriers and muons imply. A hydroxyl beside two trapped electrons, which was searched after that check, is stabler than the cell's lowest H⁺ at the edge in one of them in DD-PBE0 and HISS, and in none in r²SCAN or HSE06. With no bar set, H⁻'s filled level there (at the 50 or so sites where it stood out from the valence band) was on average 27% shallower in HSE06 than a measured state that grows with H but may be OH's, and 3 to 6% deeper in HISS and DD-PBE0. Five of hydrogen's harmonic wavenumbers in crystalline ZnO and In₂O₃ were 5.3% from measured ones in r²SCAN (root mean square, with the stretches' anharmonicity taken out), which just misses our bar of 5%. HSE06's gap of amorphous InGaZnO₄ is 21% under measured ones, and DD-PBE0's and HISS's are 8 to 9% over.", "diffusion": "For H⁺ in crystalline In₂O₃, HSE06's diffusivity at 450 °C was 6 times the measured one, within our bar of 30 times, but its activation energy was 44% (0.21 eV) too high, which misses our bar of 25%. In amorphous InGaZnO₄, HSE06's diffusivity (a geometric mean of eight cells) was off from four measured ones by a factor of 12 (from the logarithms' root mean square), within the bar of 30, being about 12 times too low at 100 °C and 19 times too high at 400. Its activation energy was 54% (0.44 eV) over the slope through those four, which misses the bar of 25%, and the other methods' were 46 to 68% over. The search was widened after the first comparison, in which HSE06 had a factor of 14 and 61%. The four are from one study, by way of a later paper's figure, of films rich in H whose ratio we took to be 1:1:1, and don't lie on one line: deuterium's slope up to 200 °C is 0.89 eV, and H's from 300 °C is 1.29. In crystalline ZnO, where we set no bar as measured slopes disagree, HSE06's diffusivity at 300 °C was about 85 times two measured ones, which traps may lower. Models of films' anneals and transistors' drift that were built on like calculations have missed their tests against measurements."}, "density_g/cm³": 6.17, "cells": 7, "the level (+1/−1) between a cell's lowest forms, with H⁻ alone at −1, from the conduction edge, in eV": {"cells": 7, "mean": {"r²SCAN": 1.24, "HSE06": 1.09, "DD-PBE0": 0.79, "HISS": 0.74, "HSE06, relaxed": 1.06}, "standard_deviation": {"r²SCAN": 0.1, "HSE06": 0.09, "DD-PBE0": 0.09, "HISS": 0.11, "HSE06, relaxed": 0.09}, "least": {"r²SCAN": 1.1, "HSE06": 0.95, "DD-PBE0": 0.65, "HISS": 0.59, "HSE06, relaxed": 0.91}, "most": {"r²SCAN": 1.4, "HSE06": 1.21, "DD-PBE0": 0.91, "HISS": 0.88, "HSE06, relaxed": 1.18}}, "the level (+1/−1) between a cell's lowest forms, with the lower of H⁻ and a hydroxyl beside two trapped electrons, from the conduction edge, in eV": {"cells": 7, "mean": {"r²SCAN": 0.98, "HSE06": 0.79, "DD-PBE0": 0.49, "HISS": 0.47, "HSE06, relaxed": 0.75}, "standard_deviation": {"r²SCAN": 0.09, "HSE06": 0.1, "DD-PBE0": 0.1, "HISS": 0.13, "HSE06, relaxed": 0.1}, "least": {"r²SCAN": 0.85, "HSE06": 0.65, "DD-PBE0": 0.35, "HISS": 0.24, "HSE06, relaxed": 0.61}, "most": {"r²SCAN": 1.1, "HSE06": 0.9, "DD-PBE0": 0.6, "HISS": 0.59, "HSE06, relaxed": 0.86}, "note": "In 6 of those cells it rests on a trap that is shallow in r²SCAN, and half or more of such forms ionised in a larger cell."}, "a cell's lowest formation energy at charge +1, with the Fermi level at the conduction edge, in eV": {"cells": 7, "mean": {"r²SCAN": -1.45, "HSE06": -1.3, "DD-PBE0": -1.0, "HISS": -1.01, "HSE06, relaxed": -1.26}, "standard_deviation": {"r²SCAN": 0.15, "HSE06": 0.14, "DD-PBE0": 0.14, "HISS": 0.14, "HSE06, relaxed": 0.13}, "least": {"r²SCAN": -1.72}, "most": {"r²SCAN": -1.31, "HSE06": -1.13, "DD-PBE0": -0.83, "HISS": -0.8, "HSE06, relaxed": -1.1}}, "a cell's lowest formation energy at charge −1 as H⁻, with the Fermi level at the conduction edge, in eV": {"cells": 7, "mean": {"HSE06": 0.88, "DD-PBE0": 0.57, "HISS": 0.46, "HSE06, relaxed": 0.85}, "standard_deviation": {"r²SCAN": 0.12, "HSE06": 0.12, "DD-PBE0": 0.13, "HISS": 0.14, "HSE06, relaxed": 0.13}, "least": {"r²SCAN": 0.87, "HSE06": 0.72, "DD-PBE0": 0.4, "HISS": 0.3, "HSE06, relaxed": 0.67}, "most": {"r²SCAN": 1.14, "DD-PBE0": 0.74, "HISS": 0.63, "HSE06, relaxed": 1.0}}, "the long-range barrier at charge +1, in eV": {"cells": 7, "mean": {"HSE06": 1.27, "DD-PBE0": 1.27, "HISS": 1.34, "HSE06, relaxed": 1.26}, "standard_deviation": {"r²SCAN": 0.17, "HSE06": 0.15, "DD-PBE0": 0.15, "HISS": 0.17, "HSE06, relaxed": 0.14}, "least": {"r²SCAN": 0.97, "HSE06": 1.0, "DD-PBE0": 1.0, "HISS": 1.0, "HSE06, relaxed": 1.0}, "most": {"r²SCAN": 1.5}}, "D's activation energy from 100 to 400 °C, in eV": {"cells": 7, "mean": {"r²SCAN": 1.15, "HSE06": 1.18, "DD-PBE0": 1.18, "HISS": 1.26, "HSE06, relaxed": 1.17}, "standard_deviation": {"r²SCAN": 0.14, "HSE06": 0.12, "DD-PBE0": 0.12, "HISS": 0.15, "HSE06, relaxed": 0.12}, "least": {"r²SCAN": 0.96}}, "the formation energy at charge +1 at the top of the lowest way of hops across a cell, with the Fermi level at the conduction edge, in eV": {"cells": 7, "mean": {"r²SCAN": -0.22, "HSE06": -0.03, "DD-PBE0": 0.27, "HISS": 0.32, "HSE06, relaxed": 0.0}, "standard_deviation": {"r²SCAN": 0.12, "HSE06": 0.11, "DD-PBE0": 0.12, "HISS": 0.15, "HSE06, relaxed": 0.12}, "least": {"r²SCAN": -0.44, "HSE06": -0.24, "DD-PBE0": 0.05, "HISS": 0.05, "HSE06, relaxed": -0.21}, "most": {"r²SCAN": -0.11, "HSE06": 0.1, "DD-PBE0": 0.4, "HISS": 0.5, "HSE06, relaxed": 0.13}}, "log10 of D, in cm²/s, at 100 °C": {"cells": 7, "mean": {"r²SCAN": -16.8, "HSE06": -17.0, "DD-PBE0": -17.1, "HISS": -17.9, "HSE06, relaxed": -17.0}, "standard_deviation": {"r²SCAN": 1.7, "HSE06": 1.4, "DD-PBE0": 1.4, "HISS": 1.6, "HSE06, relaxed": 1.4}}, "log10 of D, in cm²/s, at 200 °C": {"cells": 7, "mean": {"r²SCAN": -13.5, "HSE06": -13.7, "DD-PBE0": -13.7, "HISS": -14.3, "HSE06, relaxed": -13.7}, "standard_deviation": {"r²SCAN": 1.3, "HSE06": 1.0, "DD-PBE0": 1.1, "HISS": 1.2, "HSE06, relaxed": 1.0}}, "log10 of D, in cm²/s, at 300 °C": {"cells": 7, "mean": {"r²SCAN": -11.4, "HSE06": -11.5, "DD-PBE0": -11.5, "HISS": -11.9, "HSE06, relaxed": -11.5}, "standard_deviation": {"r²SCAN": 1.0, "HSE06": 0.8, "DD-PBE0": 0.9, "HISS": 1.0, "HSE06, relaxed": 0.8}}, "log10 of D, in cm²/s, at 400 °C": {"cells": 7, "mean": {"r²SCAN": -9.9, "HSE06": -10.0, "DD-PBE0": -10.0, "HISS": -10.3, "HSE06, relaxed": -9.9}, "standard_deviation": {"r²SCAN": 0.9, "HSE06": 0.7, "DD-PBE0": 0.7, "HISS": 0.8, "HSE06, relaxed": 0.7}}, "log10 of D at the edge, in cm²/s, at 100 °C": {"cells": 7, "mean": {"r²SCAN": -16.8, "HSE06": -17.0, "DD-PBE0": -17.1, "HISS": -17.9, "HSE06, relaxed": -17.0}, "standard_deviation": {"r²SCAN": 1.7, "HSE06": 1.4, "DD-PBE0": 1.4, "HISS": 1.6, "HSE06, relaxed": 1.4}}, "log10 of D at the edge, in cm²/s, at 200 °C": {"cells": 7, "mean": {"r²SCAN": -13.5, "HSE06": -13.7, "DD-PBE0": -13.7, "HISS": -14.3, "HSE06, relaxed": -13.7}, "standard_deviation": {"r²SCAN": 1.3, "HSE06": 1.0, "DD-PBE0": 1.1, "HISS": 1.2, "HSE06, relaxed": 1.0}}, "log10 of D at the edge, in cm²/s, at 300 °C": {"cells": 7, "mean": {"r²SCAN": -11.4, "HSE06": -11.5, "DD-PBE0": -11.5, "HISS": -11.9, "HSE06, relaxed": -11.5}, "standard_deviation": {"r²SCAN": 1.0, "HSE06": 0.8, "DD-PBE0": 0.9, "HISS": 1.0, "HSE06, relaxed": 0.8}}, "log10 of D at the edge, in cm²/s, at 400 °C": {"cells": 7, "mean": {"r²SCAN": -9.9, "HSE06": -10.0, "DD-PBE0": -10.0, "HISS": -10.3, "HSE06, relaxed": -9.9}, "standard_deviation": {"r²SCAN": 0.9, "HSE06": 0.7, "DD-PBE0": 0.7, "HISS": 0.8, "HSE06, relaxed": 0.7}}, "r²SCAN's_energy_at_charge_+1,_over_its_cell's_mean,_by_the_metals_about_the_O_eV": {"InZn2": "-0.28, with a standard deviation of 0.23 over 17 sites", "In2Zn": "-0.22, with a standard deviation of 0.27 over 31 sites", "InZn3": "-0.02, with a standard deviation of 0.32 over 186 sites", "Zn4": "-0.02, with a standard deviation of 0.32 over 57 sites", "In2Zn3": "0.04, with a standard deviation of 0.28 over 9 sites", "In2Zn2": "0.06, with a standard deviation of 0.33 over 186 sites", "In3Zn": "0.08, with a standard deviation of 0.32 over 50 sites", "In4": "0.18, with a standard deviation of 0.30 over 14 sites", "In3Zn2": "0.22, with a standard deviation of 0.25 over 8 sites"}}